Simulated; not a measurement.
{"series": "P in place of Al at the grain boundaries of Al3Sc (L12)", "what_changes": "the boundary", "about": "These values are gathered from the members' own records, and the series may have further members that aren't given here. A pair of members is compared in the methods that have both. The methods disagree on it if two put it in opposite orders, each by more than any stated margin, and it's otherwise too close to tell if one is within that margin. Signs are counted likewise. A percentage is null where the mean size is within the margin. Agreement between methods doesn't show that they're right.", "quantities": [{"quantity": "segregation energy, in eV: the guest's lowest form at the boundary less its lowest in the bulk, so negative where it's bound", "methods_and_checks": ["r²SCAN relaxations, from a learned potential's search, with the other methods as single points on those structures, scaled to their own lattices. They're at 0 K, with one guest in a small periodic cell. A guest is kept to its named sort of site, in the bulk too, though it may prefer another. In our tests on 6 cases in conducting compounds, twice the area moved the lowest segregation energy by 0.03 eV on average (3% of the mean size, and at most 0.05 eV), and the change in the work of separation by 0.02 eV on average (2% of the mean size, and at most 0.03 eV). Harder searches on other potentials found a form over 0.05 eV lower, in the bulk or at the boundary, in 1 of 20 random cases, and on the faces in 1 of 20. The wider cells were of NiAl, RuAl and TiN, the searches were in those, ZrN and TaN, and neither had a silicide or an antisite. Too few measurements could be compared to pass or fail our segregation energies in conducting compounds. Against the only one, a loosely measured free energy in NiAl, r²SCAN bound the guest too strongly, by 438% of the measured size."], "members": [{"member": "Σ11 (113)[1-10] symmetric tilt boundary", "r²SCAN": -0.69, "PBEsol": -0.63, "RPBE": -0.61}, {"member": "Σ5 (210)[001] symmetric tilt boundary", "r²SCAN": -0.97, "PBEsol": -0.88, "RPBE": -0.86}, {"member": "Σ3 (112)[1-10] symmetric tilt boundary", "r²SCAN": -1.22, "PBEsol": -1.1, "RPBE": -1.04}, {"member": "Σ5 (310)[001] symmetric tilt boundary", "r²SCAN": -1.08, "PBEsol": -1.0, "RPBE": -1.01}], "agreement": {"margin": 0.05, "all methods": {"on_each_member's_sign": {"agree": 4, "disagree": 0}, "on_each_pair's_order": {"agree": 5, "disagree": 0, "too_close_to_tell": 1}}, "PBEsol against r²SCAN": {"on_each_member's_sign": {"agree": 4, "disagree": 0}, "on_each_pair's_order": {"agree": 6, "disagree": 0}, "mean_difference": 0.0875, "mean_absolute_difference_as_percent_of_the_mean_size": 8.8, "mean_absolute_difference_in_changes_between_members_as_percent_of_their_mean_size": 11.2}, "RPBE against r²SCAN": {"on_each_member's_sign": {"agree": 4, "disagree": 0}, "on_each_pair's_order": {"agree": 5, "disagree": 0, "too_close_to_tell": 1}, "mean_difference": 0.11, "mean_absolute_difference_as_percent_of_the_mean_size": 11.1, "mean_absolute_difference_in_changes_between_members_as_percent_of_their_mean_size": 21.2}}}, {"quantity": "change in the ideal work of separation, in eV for each guest, when the boundary is parted into two free faces, with the guest in its lowest form on or just under either face", "methods_and_checks": ["r²SCAN relaxations, from a learned potential's search, with the other methods as single points on those structures, scaled to their own lattices. They're at 0 K, with one guest in a small periodic cell. A guest is kept to its named sort of site, in the bulk too, though it may prefer another. In our tests on 6 cases in conducting compounds, twice the area moved the lowest segregation energy by 0.03 eV on average (3% of the mean size, and at most 0.05 eV), and the change in the work of separation by 0.02 eV on average (2% of the mean size, and at most 0.03 eV). Harder searches on other potentials found a form over 0.05 eV lower, in the bulk or at the boundary, in 1 of 20 random cases, and on the faces in 1 of 20. The wider cells were of NiAl, RuAl and TiN, the searches were in those, ZrN and TaN, and neither had a silicide or an antisite. Too few measurements could be compared to pass or fail our changes to cohesion in conducting compounds. r²SCAN had the right sign for 0 of 2 guests that mechanical tests find to strengthen NiAl's boundaries, or for 2 of 2 with the guest left where the cut finds it. No other compound was checked."], "members": [{"member": "Σ11 (113)[1-10] symmetric tilt boundary", "r²SCAN": -0.99, "PBEsol": -0.86, "RPBE": -0.88}, {"member": "Σ5 (210)[001] symmetric tilt boundary", "r²SCAN": -0.82, "PBEsol": -0.67, "RPBE": -0.75}, {"member": "Σ3 (112)[1-10] symmetric tilt boundary", "note": "In r²SCAN, on the faces, the cell without the guest is magnetic, which may be an artefact. ", "r²SCAN": -0.64, "PBEsol": -0.42, "RPBE": -0.64}, {"member": "Σ5 (310)[001] symmetric tilt boundary", "r²SCAN": -0.74, "PBEsol": -0.58, "RPBE": -0.63}], "agreement": {"margin": 0.05, "all methods": {"on_each_member's_sign": {"agree": 4, "disagree": 0}, "on_each_pair's_order": {"agree": 5, "disagree": 0, "too_close_to_tell": 1}}, "PBEsol against r²SCAN": {"on_each_member's_sign": {"agree": 4, "disagree": 0}, "on_each_pair's_order": {"agree": 6, "disagree": 0}, "mean_difference": 0.165, "mean_absolute_difference_as_percent_of_the_mean_size": 20.7, "mean_absolute_difference_in_changes_between_members_as_percent_of_their_mean_size": 24.8}, "RPBE against r²SCAN": {"on_each_member's_sign": {"agree": 4, "disagree": 0}, "on_each_pair's_order": {"agree": 5, "disagree": 0, "too_close_to_tell": 1}, "mean_difference": 0.0725, "mean_absolute_difference_as_percent_of_the_mean_size": 9.1, "mean_absolute_difference_in_changes_between_members_as_percent_of_their_mean_size": 32.7}}}]}